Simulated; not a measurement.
{"formula": "Na2Te", "space_group": "Fm-3m", "property": "the gap, split-off energies, and Rashba and valley splittings of an insulator", "method": {"name": "a study of the band edges with spin–orbit coupling, starting from the crystal as relaxed in r²SCAN+rVV10", "program": "dft", "settings": {"functional": "r2SCAN"}, "run_in": "r²SCAN with spin–orbit coupling", "as_run": ["The DFT code calculated the crystal again in r²SCAN with spin–orbit coupling, self-consistently and with no atom moved."], "in_general": "The DFT code finds the band edges self-consistently with spin–orbit coupling, on the ground state's structure. A Rashba or other linear coefficient is half the slope at which the spins' branches part, from where time reversal joins them. In r²SCAN, split-off energies lie typically 5% under the measurements in Carrier and Wei (arXiv:cond-mat/0403409). One giant Rashba splitting matches Sakano's photoemission (arXiv:1205.3005). The gaps are too narrow. The DFT code gives the levels and spins. Our own scripts take their differences and slopes, and take the crystal field out of a split-off energy by Hopfield's model."}, "notes": ["The DFT code calculated the crystal again in r²SCAN with spin–orbit coupling, self-consistently and with no atom moved.", "The crystal has an inversion, which with time reversal keeps every level twofold, so no band's spins are split."], "structure": {"cell": {"a": 7.239}, "sites": [["Na", "8c", 0.25, 0.25, 0.25], ["Te", "4a", 0, 0, 0]], "relaxed_in": "r²SCAN+rVV10", "starting_structure": "a measured one from the Crystallography Open Database"}, "values": {"band_gap_with_spin–orbit_coupling_in_r²SCAN_in_eV": 2.48, "split-off_energy_of_the_valence_edge_in_r²SCAN_in_eV": 0.744, "spin_splitting_at_the_valence_edge_in_r²SCAN_in_meV": 0, "linear_coefficient_of_the_valence_edge's_spin_splitting_in_r²SCAN_in_eV_Å": 0, "share_of_Rashba's_pattern_in_the_valence_edge's_spins_in_r²SCAN_in_%": 0, "share_of_the_valence_edge's_spins_on_one_axis_in_r²SCAN_in_%": null, "overall_share_of_the_valence_edge's_spins_on_one_axis_in_r²SCAN_in_%": null, "split-off_energy_of_the_conduction_edge_in_r²SCAN_in_eV": null, "spin_splitting_at_the_conduction_edge_in_r²SCAN_in_meV": 0, "linear_coefficient_of_the_conduction_edge's_spin_splitting_in_r²SCAN_in_eV_Å": 0, "share_of_Rashba's_pattern_in_the_conduction_edge's_spins_in_r²SCAN_in_%": 0, "share_of_the_conduction_edge's_spins_on_one_axis_in_r²SCAN_in_%": null, "overall_share_of_the_conduction_edge's_spins_on_one_axis_in_r²SCAN_in_%": null, "valley_splitting_of_the_valence_edge_in_r²SCAN_in_meV": 0}, "notes_on_the_results": {"notes": ["Band gap with the coupling: 2.48 eV, direct, at Γ, against 2.72 eV without it.", "Without the coupling, the valence edge at Γ is a threefold level. With it, the edge there is fourfold, counting spins, and a twofold level lies 744 meV lower, which is the split-off energy.", "Without the coupling, the conduction edge isn't a threefold level that lies clear of the other bands, so it gets no split-off energy."]}, "run_times": {"this_calculation": ["r²SCAN single point, 2 runs (3 atoms): 1 s (5×5×5 k-mesh) and 1 s (432 k-points) on 4 vCPUs (AMD EPYC).", "r²SCAN single point with band energies, 2 runs (3 atoms, 5×5×5 k-mesh): 1 s (bands at 29 k-points) and 1 s (bands at 2 k-points) on 4 vCPUs (AMD EPYC).", "r²SCAN+SOC single point with band energies (3 atoms, 5×5×5 k-mesh, with a search for the band edges over many further k-points): 8 s on 4 vCPUs (AMD EPYC).", "Together these used 48 vCPU-seconds."]}}